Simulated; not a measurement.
{"formula": "Ca5Ag2Ge", "space_group": "I4/mcm", "property": "electric field gradients and quadrupole couplings", "method": {"name": "r²SCAN", "program": "dft", "known_error": "In our tests on 74 crystals, 83 quadrupole couplings of various elements lay typically 10% from the measured ones, and within 25% four times in five, though small ones can be far off."}, "notes": ["The gradients are for atoms at rest. Vzz is the tensor's principal value of largest size. A coupling is the size of eQVzz/h, for the isotope's tabulated quadrupole moment Q (Stone, IAEA, INDC(NDS)-0833, 2021). A site's number counts its element's sites in the structure's order."], "caution": "Some of these results are doubtful; see the notes after them.", "structure": {"cell": {"a": 7.835, "c": 14.911}, "sites": [["Ca", "4c", 0, 0, 0], ["Ca", "16l", 0.1759, 0.6759, 0.1481], ["Ag", "8h", 0.3784, 0.8784, 0], ["Ge", "4a", 0, 0, 0.25]], "relaxed_in": "r²SCAN", "starting_structure": "a calculated one from the Alexandria database"}, "values": {"sites": {"Ca1": {"Vzz_1e21_V_per_m2": 2.02, "asymmetry": 0.0, "Vzz_axis": "along c", "isotope": "43Ca", "quadrupole_coupling_size_MHz": 1.99, "highest_NQR_line_MHz": 0.426}, "Ca2": {"Vzz_1e21_V_per_m2": 0.52, "asymmetry": 0.03, "Vzz_axis": "at 16° to its shortest bond (to Ag)", "isotope": "43Ca", "quadrupole_coupling_size_MHz": 0.513, "highest_NQR_line_MHz": 0.11}, "Ag": {"Vzz_1e21_V_per_m2": -4.92, "asymmetry": 0.39}, "Ge": {"Vzz_1e21_V_per_m2": 3.18, "asymmetry": 0.0, "isotope": "73Ge", "quadrupole_coupling_size_MHz": 15.1, "highest_NQR_line_MHz": 2.51}}}, "ground_state": {"method": "r²SCAN", "program": "dft", "energy_above_hull_meV_per_atom": 48, "magnetic_order": "none"}, "notes_on_the_results": {"notes": ["At Ag and Ge, a coarser mesh of k-points may change the gradient by up to a quarter, or by 0.04 × 10²¹ V/m² where it is small."]}, "run_times": {"this_property": ["r²SCAN single point with electric field gradients (16 atoms, 432 k-points): 24 s on 16 vCPUs (Intel Xeon).", "r²SCAN single point with electric field gradients (16 atoms, 200 k-points): 53 s on 4 vCPUs (Intel Xeon).", "Together these used 9.9 vCPU-minutes."]}}